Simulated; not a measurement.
{"formula": "CaCo2F6", "space_group": "P-31m", "property": "lattice thermal conductivity", "of": {"temperature_K": 300}, "method": {"name": "the phonons' Boltzmann equation with three-phonon, four-phonon and isotope scattering but none by spins, and wave-like tunnelling between branches, on forces from r²SCAN+U", "program": "The DFT code, phono3py 4.13 and FourPhonon 1.3, with our own scripts for the force constants", "known_error": "In our test of r²SCAN near 300 K on 44 crystals that are bonded in three dimensions, it lay typically 13% above single crystals' measured values and 50% above polycrystals', and one in ten was off by a factor of 2. None of those was a metal or a magnet, or held hydrogen."}, "notes": ["The crystal is taken as perfectly ordered, and any mixing of its elements on one kind of site, as in a solid solution, would usually lower the conductivity, and greatly if their masses differ widely.", "The conductivity is a mean over directions, for the perfect lattice as it is at 0 K, whether or not that survives to this temperature.", "The force constants were fitted to the forces in 100 randomly displaced supercells, with Born charges found by perturbation theory with PBEsol+U, on the crystal as relaxed in that, with a U of 3.32 eV on Co.", "The forces are those of the ferromagnetic state that was calculated, at 0 K. Heat that the spins carry is left out, and so is their scattering of phonons. That scattering would lower the lattice's part, above all where the spins are disordered. In our test at 300 K, MnF₂, MnO and MnTe, and NiO and Fe₂O₃ with a U, came out at 0.7 to 1.4 times their measured conductivities, but Cr₂O₃ at 3.4 times.", "The strongest bonds set the cubic forces' share, which says little of a loosely held atom.", "The carriers' medians are weighted by the heat that each mode carries, and that of the free path needn't be the product of the other two. These medians follow whichever modes still carry the heat, so more scattering can raise them.", "Branches are counted from the lowest at each wavevector.", "The phonons' mesh has 1,331 wavevectors, and a listed mode's share of the heat is that of all its equivalent wavevectors together. The modes nearest Γ also stand for the longer waves that the mesh misses, so their shares, and those of the lowest frequencies, depend on the mesh.", "Tunnelling between branches is in the conductivity, and is left out of the shares of the heat and of the medians.", "The heat capacity and the diffusivity too are the vibrations' alone.", "Wavevectors q are in the reciprocal axes of the conventional cell.", "The remaining notes are on the crystal's structure and ground state.", "In our tests on five chlorides and bromides, the gap in r²SCAN with a U was up to 1.5 eV too narrow. We have tested no fluoride, whose gap may be several eV too narrow.", "r²SCAN+U can choose the wrong magnetic order, or give one to a crystal that really has none."], "caution": "The crystal's structure or ground state is in some doubt; see the notes after the results.", "values": {"conductivity_W_per_m_K": 6.0, "conductivity_by_axis_W_per_m_K": {"a": 6.7, "b": 6.7, "c": 4.8}, "isotopically_pure_conductivity_W_per_m_K": 6.0, "conductivity_in_100_nm_grains_W_per_m_K": 4.5, "conductivity_by_axis_within_one_100_nm_grain_W_per_m_K": {"a": 4.9, "b": 4.9, "c": 3.6}, "frequency_below_which_heat_is_carried_in_100_nm_grains_cm-1": {"50%": 92, "90%": 231}, "percent_of_heat_by_the_lowest_three_branches_in_100_nm_grains": 57, "lattice_thermal_diffusivity_mm2_per_s": 2.2, "isochoric_heat_capacity_MJ_per_m3_K": 2.73, "heat_carriers": {"median_free_path_nm": 18, "median_speed_km_per_s": 2.6, "median_lifetime_ps": 6.0, "percent_of_heat_capacity_that_carries_half_the_heat": 1.6}, "frequency_below_which_heat_is_carried_cm-1": {"50%": 68, "90%": 207}, "percent_of_heat_by_frequency_cm-1": {"0 to 50": 35, "50 to 100": 30, "100 to 150": 13, "150 to 200": 11, "200 to 250": 5, "250 to 300": 3, "over 300": 2}, "percent_of_heat_by_branch": {"1": 24, "2": 21, "3": 22, "4": 5, "5": 3, "6": 2, "7 to 27": 23}, "modes_that_carry_the_most_heat": [{"branch": 3, "at": "q = (1/11, 0, 0)", "equivalent_wavevectors": 6, "frequency_cm-1": 38, "speed_km_per_s": 5.8, "lifetime_ps": 37, "percent_of_heat": 6.3}, {"branch": 1, "at": "q = (1/11, 0, 1/11)", "equivalent_wavevectors": 12, "frequency_cm-1": 21, "speed_km_per_s": 2.4, "lifetime_ps": 76, "percent_of_heat": 4.0}, {"branch": 2, "at": "q = (1/11, 0, 1/11)", "equivalent_wavevectors": 12, "frequency_cm-1": 28, "speed_km_per_s": 3.4, "lifetime_ps": 31, "percent_of_heat": 3.1}, {"branch": 1, "at": "q = (1/11, 0, 0)", "equivalent_wavevectors": 6, "frequency_cm-1": 17, "speed_km_per_s": 2.6, "lifetime_ps": 86, "percent_of_heat": 2.9}, {"branch": 3, "at": "q = (1/11, 0, 1/11)", "equivalent_wavevectors": 12, "frequency_cm-1": 52, "speed_km_per_s": 5.4, "lifetime_ps": 11, "percent_of_heat": 2.9}, {"branch": 2, "at": "q = (1/11, 0, 0)", "equivalent_wavevectors": 6, "frequency_cm-1": 23, "speed_km_per_s": 3.4, "lifetime_ps": 42, "percent_of_heat": 2.5}, {"branch": 3, "at": "q = (0, 0, 1/11)", "equivalent_wavevectors": 2, "frequency_cm-1": 30, "speed_km_per_s": 4.6, "lifetime_ps": 45, "percent_of_heat": 1.7}, {"branch": 1, "at": "q = (1/11, 0, 2/11)", "equivalent_wavevectors": 12, "frequency_cm-1": 34, "speed_km_per_s": 3.0, "lifetime_ps": 22, "percent_of_heat": 1.4}], "heat_capacity_weighted_anharmonic_linewidth_percent_of_frequency": 2.4, "cubic_forces_at_classical_thermal_displacements_percent_of_harmonic": 22, "four_phonon_percent_of_heat_carrying_phonons_scattering": 9, "tunnelling_percent_of_conductivity": 7}, "structure": {"cell": {"a": 5.313, "c": 4.817}, "sites": [["Ca", "1a", 0, 0, 0], ["Co", "2d", "1/3", "2/3", 0.5], ["F", "6k", 0.3475, 0, 0.2757]], "relaxed_in": "r²SCAN+U (U = 2.3 eV on Co)", "starting_structure": "a calculated one from the Alexandria database"}, "ground_state": {"method": "r²SCAN+U", "program": "dft", "energy_above_hull_meV_per_atom": 26, "magnetic_order": "ferromagnetic", "kind_of_order_is_decided_in_this_method": false}, "notes_on_the_results": {"notes": ["The conductivity would be 9% higher without four-phonon scattering, and unchanged in the relaxation-time approximation.", "Our own correction for the longest sound waves, which phono3py's mesh samples poorly, gives 10% of the conductivity.", "The grains' walls are taken to scatter every phonon. The conductivity in grains includes 0.43 W/(m K) of tunnelling, which was calculated again with the walls' scattering added to the modes' widths. The values by axis within one grain include tunnelling.", "Tunnelling isn't calculated again for the mean values without four-phonon scattering and with one isotope of each element, but is held at 0.43 W/(m K).", "By the fitted force constants, the lowest optical mode at Γ is 114 cm⁻¹, moving the atoms mostly along c, with 84% of its kinetic energy on Co and 16% on F; and the lowest mode of the waves that double the cell, at L, is 55 cm⁻¹, with 48% of its kinetic energy on Co, 26% on Ca and 25% on F. A mode can be low because its atoms are heavy, so these shares needn't show which atom is held most loosely.", "A separate calculation of its harmonic spectrum, by frozen waves, found no imaginary mode at its own wavevectors.", "The remaining notes are on the crystal's structure and ground state.", "The magnetic order is undecided, since the lowest states are too close to rank with confidence.", "The gap depends on the order: in r²SCAN+U and on the same k-points, another state, with opposed spins and no net moment, has a gap that is 0.05 eV wider."]}, "run_times": {"this_property": ["Drawing of randomly displaced supercells: 1 s on 4 vCPUs (AMD EPYC).", "r²SCAN+U single point, 70 runs (spin-polarised): from 15 s (45 atoms, 6 k-points) to 52 s (45 atoms, 16 k-points) on 16 vCPUs (AMD EPYC), summing to 29 min.", "r²SCAN+U single point, 34 runs (spin-polarised): from 23 s (27 atoms, 2×2×2 k-mesh) to 50 s (36 atoms, 2×2×2 k-mesh) on 4 vCPUs (AMD EPYC), summing to 22 min.", "PBEsol+U single point, 5 runs (9 atoms, spin-polarised): from 6 s (4×4×4 k-mesh, light settings) to 13 s (392 k-points) on 4 vCPUs (AMD EPYC), summing to 41 s.", "PBEsol+U search for the lowest filling of the orbitals, 2 runs (9 atoms, 3×3×3 k-mesh, spin-polarised, light settings): 4 to 10 s each on 4 vCPUs (AMD EPYC).", "PBEsol+U relaxation (9 atoms, 96 k-points, spin-polarised, 5 steps): 13 s on 4 vCPUs (AMD EPYC).", "PBEsol+U single point with band energies, 2 runs (9 atoms, 392 k-points, spin-polarised): 12 s (bands at 3 k-points) and 20 s (bands at 82 k-points) on 4 vCPUs (AMD EPYC).", "PBEsol+U DFPT permittivity and Born charges with their ground state (9 atoms, 96 k-points, spin-polarised): 38 s on 16 vCPUs (AMD EPYC).", "phono3py and FourPhonon, phonon Boltzmann transport with three-phonon scattering and randomly sampled four-phonon processes, after a fit of force constants to given forces (9 atoms, 1,331 three-phonon q-points): 4.5 min on 16 vCPUs (AMD EPYC).", "Together these used 11 vCPU-hours."]}}